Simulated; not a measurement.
{"formula": "BaRuO3", "space_group": "R-3m", "property": "a calculation that gave no result", "of": {"calculation": "a search for hops corrected by DFT", "settings": {"ion": "O", "by": "interstitial", "directions": 1}}, "method": {"name": "a search for hops corrected by DFT, for the crystal as relaxed in r²SCAN", "program": "UPET 0.3.1, and the DFT code"}, "notes": ["The remaining notes are on the crystal's structure and ground state.", "Without a U, r²SCAN can turn an insulating oxide or halide with moments into a metal.", "r²SCAN can give a metal moments that are too large, or that the real one lacks, and can choose the wrong order."], "caution": "The crystal's structure or ground state is in some doubt; see the notes after the results.", "structure": {"cell": {"a": 5.771, "c": 21.549}, "sites": [["Ba", "3a", 0, 0, 0], ["Ba", "6c", 0, 0, 0.218], ["Ru", "3b", 0, 0, 0.5], ["Ru", "6c", 0, 0, 0.3832], ["O", "9e", 0.5, 0, 0], ["O", "18h", 0.1563, 0.8437, 0.5584]], "relaxed_in": "r²SCAN", "starting_structure": "a calculated one from the Materials Project"}, "ground_state": {"method": "r²SCAN", "program": "dft", "energy_above_hull_meV_per_atom": 0, "magnetic_order": "ferrimagnetic", "kind_of_order_is_decided_in_this_method": false}, "notes_on_the_results": {"notes": ["No barrier is given for interstitial O, since one candidate hop's saddle wasn't reached or wasn't sought, and the learned potential's rough energy halfway along it, 0.36 eV in this supercell, leaves open that this hop gives a lower path, once 0.19 eV is allowed for that energy's error. The search ran in the learned potential PET-OMat, in a supercell of 60 atoms that repeats every 9.8 Å, with the crystal's lattice held. The interstitial is neutral, since the crystal is a metal. As the potential relaxes it in this supercell, without DFT, the interstitial can rest in several forms. Form A is at (0.23, 0.47, 0.35), with 1 Ru at 1.93 Å and 1 O at 1.45 Å. Form B, which is 0.01 eV higher, is at (0.09, 0.32, 0.07), with 1 Ru at 1.97 Å and 1 O at 1.44 Å. Form C, which is 0.17 eV higher, is a pair of O atoms 1.88 Å apart that share one O1 site. Form D, which is 0.45 eV higher, is at (0.01, 0.46, 0.03), with 1 Ru at 1.92 Å and 1 O at 1.44 Å. In r²SCAN, form B is the lowest, and form C is 0.02 eV higher and form A is 0.11 eV higher. Energies are counted from the interstitial's lowest form, and the potential's values, in the same supercell, are in brackets. Those values, all of the potential's other figures below and the lengths of the hops come from structures that the potential relaxed and DFT didn't. The interstitial's hop calculated in r²SCAN is one from form C to form C, in which 3 atoms move, but not in step, by 1.40, 0.94 and 0.94 Å, with its saddle at 0.53 eV (0.36). The potential's own energies, on structures that it relaxed and DFT didn't, give 0.36 eV in this supercell. Taken as they stand, DFT's give a path in the ab plane at 0.53 eV. That figure is at best an upper limit, and doesn't count as a value. The potential's own figures are also in doubt, since the interstitial's forms shift against each other by 0.46 eV between supercells of 60 and 240 atoms. Within one search, any second potential only recalculates the energies, with no atom moved, and its figures aren't given here.", "The remaining notes are on the crystal's structure and ground state.", "The magnetic order is undecided, since the states that were compared may fill their orbitals differently.", "A distortion to a lower symmetry strains the crystal by up to 0.5% and shifts atoms by up to 0.03 Å, which is averaged out in the structure that is given.", "The ground state leaves out spin–orbit coupling, which is strong on Ru, and can change or remove the moments, and with them the order and any gap."]}, "run_times": {"this_calculation": ["The learned potential PET-OMat, relaxations and nudged elastic bands for an interstitial's hops, then single points of the smaller cell in MACE-MPA-0 (61 atoms, at least 14 paths, minima and saddles relaxed again with 241 atoms): 2.3 h on 16 vCPUs (Intel Xeon).", "The learned potential PET-OMat, finite-difference Hessian to precondition DFT's steps, 4 runs (61 atoms): 36 to 40 s each on 4 vCPUs (AMD EPYC), summing to 2.6 min.", "r²SCAN single point, 4 runs (61 atoms, 80 k-points, spin-polarised): 3.8 to 12 min each on 16 vCPUs (AMD EPYC), summing to 30 min.", "r²SCAN single point, 16 runs (61 atoms, 80 k-points, spin-polarised): 2.7 to 5.9 min each on 16 vCPUs (AMD EPYC), summing to 61 min.", "Together these used 61 vCPU-hours."]}}